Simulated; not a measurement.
{"formula": "ErCdGa", "space_group": "P-62m", "property": "electric field gradients and quadrupole couplings", "method": {"name": "r²SCAN", "program": "our DFT code", "known_error": "In our tests on 74 crystals, 83 quadrupole couplings of various elements lay typically 10% from the measured ones, and within 25% four times in five, though small ones can be far off."}, "notes": ["The gradients are for atoms at rest. Vzz is the tensor's principal value of largest size. A coupling is the size of eQVzz/h, for the isotope's tabulated quadrupole moment Q (Stone, IAEA, INDC(NDS)-0833, 2021). A site's number counts its element's sites in the structure's order.", "In our tests on five metals of lanthanides with 4f in the core, each relaxed in both codes, our DFT code's and VASP's gradients at atoms other than the lanthanide and Pt differed by up to a quarter, and small ones and their asymmetries by more.", "Any hyperfine field from the 4f moments of Er is left out.", "The remaining notes are on the crystal's structure and ground state.", "Er is calculated as trivalent, with its 4f electrons held in the core, so their moment and levels are left out. Its PAW file is pslibrary's, regenerated with an added f projector that was set by agreement with VASP."], "caution": "Some of these results are doubtful; see the notes after them.", "values": {"sites": {"Er": {"Vzz_1e21_V_per_m2": null}, "Cd": {"Vzz_1e21_V_per_m2": -3.15, "asymmetry": 0.76}, "Ga1": {"Vzz_1e21_V_per_m2": 1.28, "asymmetry": 0.0, "Vzz_axis": "along c", "isotope": "69Ga", "quadrupole_coupling_size_MHz": 5.28, "highest_NQR_line_MHz": 2.64}, "Ga2": {"Vzz_1e21_V_per_m2": -6.53, "asymmetry": 0.0, "Vzz_axis": "along c", "isotope": "69Ga", "quadrupole_coupling_size_MHz": 27.0, "highest_NQR_line_MHz": 13.5}}}, "structure": {"cell": {"a": 7.146, "c": 4.347}, "sites": [["Er", "3f", 0.4252, 0, 0], ["Cd", "3g", 0.7508, 0, 0.5], ["Ga", "1a", 0, 0, 0], ["Ga", "2d", "1/3", "2/3", 0.5]], "relaxed_in": "r²SCAN", "starting_structure": "a calculated one from the Materials Project"}, "ground_state": {"method": "r²SCAN", "program": "our DFT code", "energy_above_hull_meV_per_atom": 0, "magnetic_order_without_4f_moments": "none"}, "notes_on_the_results": {"notes": ["In 10²¹ V/m², Vzz comes out as −11.7 (asymmetry 0.72) at Er. That isn't given as a value, since the 4f electrons are frozen as a round shell, which leaves out their own gradient.", "By Löwdin's projections, Ga1's p orbital along the axis of Vzz holds 1.14 electrons, and the two across it 1.07 each on average; Ga2's p orbital along the axis of Vzz holds 1.05 electrons, and the two across it 1.00 each on average. These counts move charge from anions to cations, so they compare only between sites with like neighbours, and to about 0.03 electron. So small an imbalance says little about the gradient.", "At Cd, a coarser mesh of k-points may change the gradient by up to a quarter, or by 0.04 × 10²¹ V/m² where it is small.", "The remaining notes are on the crystal's structure and ground state.", "An estimate puts this formula's other structure higher. It rests on a stored DFT result in VASP's r²SCAN, shifted by a fit to the scale of our DFT code's r²SCAN. Only the shift depends on a structure that a learned potential relaxed."]}, "run_times": {"this_property": ["Our DFT code, r²SCAN single point with electric field gradients (9 atoms, 2,736 k-points): 25 s on 16 vCPUs (AMD EPYC).", "Our DFT code, r²SCAN single point with electric field gradients (9 atoms, 1,215 k-points): 26 s on 4 vCPUs (AMD EPYC).", "Our DFT code, r²SCAN single point (9 atoms, 588 k-points): 22 s on 4 vCPUs (AMD EPYC).", "Together these used 9.9 vCPU-minutes."]}}